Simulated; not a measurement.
{"fragment": "tailed-C7", "formula": "C7", "abbreviations": {"tailed-C7": "a ring of six bare carbon atoms with a seventh on it, C7"}, "face": "Ir(211)", "about": "Part of a survey of atoms and small clusters of C, B, Si and P, some with N or O, which a precursor or co-reactant might leave in the thermal atomic layer deposition of Ir on itself. The slab was cut from the crystal at rev-vdW-DF2's lattice (a = 3.859 Å), and is 8.5 Å thick, with its lowest 50% of atoms held. It has (111) terraces three atoms wide, between (100) steps. In rev-vdW-DF2's tests of this slab with Cl, CO and an adatom, a finer k-mesh than the energies' moved an energy of adsorption by up to 0.008 eV (0.4%), a wider cell (where the site was the same) by 0.009 eV (0.5%), and more held layers by 0.02 eV (1.2%), where the percentages are of those energies' mean size.", "method": "Plane-wave PAW DFT. rev-vdW-DF2 made the structures and vibrations, from starts that learned potentials proposed, and r²SCAN+rVV10, optB88-vdW and RPBE are single points on those structures. optB88-vdW is close kin to rev-vdW-DF2, so their agreement shows little, and RPBE has no dispersion, so it binds large fragments too weakly. A star marks what is adsorbed. Each fragment is alone in its cell on a clean face, where a film that grows is crowded and rough. Energies are electronic, with no zero-point energy unless they say so. The slab is Ir72, with its lowest 36 atoms held, in a cell of 1.09 nm² by 22.5 Å, with a dipole correction. Its k-mesh is 2×2 shifted for structures and 3×3 shifted for energies, which are extrapolated from a Gaussian smearing of 0.2 eV. Each energy had a search for lower electronic states. rev-vdW-DF2's also tested for a magnet, and the other methods have spin only where it found one. Free molecules and solids were relaxed in rev-vdW-DF2 too, in cells and meshes of their own, and each method has one cutoff for them and the slab. Atoms count as bonded within 1.22 times the sum of their covalent radii plus 0.1 Å, and hollows of different stacking aren't told apart. Wavenumbers are with the slab held still, so by the reduced mass the stretch of a bond to one of its atoms is too low, by up to about half where that atom is much the lighter.", "search": "The learned potential PET-MAD relaxed 112 starts, which were made by docking it at random sites. It then tried 96 changes to the lowest. Another learned potential relaxed 144 more starts. DFT relaxed 3 of the proposed structures.", "known_errors": ["Against 9 binding energies of H, O and small molecules on Ru, Rh and Ir, derived from measurements, the mean absolute error was 0.33 eV (29% of the mean size) in rev-vdW-DF2, 0.49 (43%) in r²SCAN+rVV10, 0.33 (29%) in optB88-vdW and 0.29 (25%) in RPBE. In rev-vdW-DF2, all of them were too strong. RPBE's error is mostly that of NH₃ and two alkanes, which it binds too weakly or not at all. In rev-vdW-DF2, 7 differences between them of over 0.2 eV (0.61 on average) were 25% off, and 100% had the right sign. So rev-vdW-DF2 missed our pass mark (0.2 eV and 25%, with differences under 50% off and 85% right in sign). Trends between faces are barely tested. No measured case had a halogen, a precursor or a large ligand, or was on Mo or a compound.", "No measured case had B, Si, P, a bare cluster or a C–C scission, and the error in an energy of formation grows with each atom.", "A random 75 early fragments were searched again, about three times as hard and from another seed. In rev-vdW-DF2 that found a state over 0.1 eV lower (3% of a mean formation energy) in 6 of them, by at most 0.8 eV. The larger ones among them had had about 50 to 65 starts on PET-MAD, where later ones have 112."], "first_starts_that_became_something_else_on_PET-MAD": {"cyclo[CCCCCCC]*": 5, "ring-C6* + C*": 3, "cyclo[C(C)C(C)CCC]*": 1}, "formation_energy_eV": {"reaction": "7 CH4(g) → tailed-C7* + 14 H2(g)", "rev-vdW-DF2": 11.51, "r²SCAN+rVV10": 12.48, "optB88-vdW": 11.76, "RPBE": 13.98, "range": "2.47 eV, 20% of their mean size (0.97 eV without RPBE)", "signs": "agree"}, "formation_energy_per_atom_eV": {"rev-vdW-DF2": 1.64, "r²SCAN+rVV10": 1.78, "optB88-vdW": 1.68, "RPBE": 2.0}, "in_rev-vdW-DF2": {"bonded": "C to 2 Ir (×2); C to 1 Ir (×4)", "bonds_to_the_slab_Å": {"C1–Ir(s)": [1.93, 1.98], "C3–Ir(s)": [2.07], "C4–Ir(s)": [1.96], "C5–Ir(s)": [2.03], "C6–Ir(s)": [2.12, 2.23], "C7–Ir(s)": [1.98]}, "own_bonds_Å": {"C1–C2": 1.44, "C2–C3": 1.44, "C3–C4": 1.42, "C4–C5": 1.41, "C5–C6": 1.42, "C2–C7": 1.45, "C6–C7": 1.41}, "bader_charge_e": -1.03, "bader_charges_e": {"C1": -0.27, "C2": 0.04, "C3": -0.13, "C4": -0.16, "C5": -0.12, "C6": -0.22, "C7": -0.16}, "work_function_eV": {"clean": 5.53, "with_it": 5.48}, "d_band_centre_of_the_bonded_atoms_when_clean_eV": -2.1, "largest_move_of_a_slab_atom_Å": 0.24, "wavenumbers_cm-1": "149 233 315 363 380 422 458 506 521 588 612 662 713 876 895 1024 1062 1183 1206 1246 1287", "poses_and_their_eV_above_it_on_the_structures_mesh": [["C to 2 Ir (×2); C to 1 Ir (×4)", 0.0], ["C to 3 Ir; C to 1 Ir; C to 2 Ir (×5)", 0.3]], "structure_Å": "C1 0.00 0.00 0.65; C2 1.17 -0.39 1.39; C3 2.36 0.29 0.99; C4 3.50 -0.53 0.76; C5 3.40 -1.93 0.61; C6 2.33 -2.64 1.21; C7 1.24 -1.82 1.59; Ir(s) -0.02 0.88 -1.11; Ir(s) -1.57 -0.93 0.04; Ir(s) 2.44 1.73 -0.49; Ir(s) 4.65 0.07 -0.71; Ir(s) 4.18 -2.60 -1.15; Ir(s) 2.69 -4.43 0.13; Ir(s) 0.43 -2.78 0.07"}, "run_times": ["a search for a fragment's poses with the learned potential PET-MAD (79 atoms): 590 s on 16 vCPUs (Intel Xeon).", "relaxations with a learned potential, and not DFT (79 atoms): 20 s on one shared H100.", "rev-vdW-DF2 relaxation of a slab, 4 runs (72 to 79 atoms): 37 to 342 s each on 16 vCPUs (AMD EPYC, Intel Xeon).", "rev-vdW-DF2 single point on a slab, with a search for lower electronic states, 3 runs (72 to 79 atoms): 26 to 293 s each on 16 vCPUs (AMD EPYC).", "r²SCAN+rVV10 single point on a slab, with a search for lower electronic states, 2 runs (72 to 79 atoms): 165 to 677 s each on 16 vCPUs (AMD EPYC, Intel Xeon).", "optB88-vdW single point on a slab, with a search for lower electronic states, 2 runs (72 to 79 atoms): 40 to 110 s each on 16 vCPUs (AMD EPYC, Intel Xeon).", "RPBE single point on a slab, with a search for lower electronic states, 2 runs (72 to 79 atoms): 47 s each on 16 vCPUs (AMD EPYC).", "rev-vdW-DF2 force constants of an adsorbate by finite differences in the DFT code, 2 runs (79 atoms): 409 to 510 s each on 16 vCPUs (AMD EPYC, Intel Xeon)."]}